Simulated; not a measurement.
{"formula": "CsCr(NH3)6(ClO4)2Cl2", "space_group": "R-3", "property": "band gap", "method": {"name": "HSE06, without phonons or spin–orbit coupling", "program": "dft", "known_error": "In our tests on 44 magnetic insulators of 3d metals, HSE06 missed the measured gap, mostly an edge of absorption, by 0.7 eV on average, and was usually too wide."}, "notes": ["Excitations within a partly filled d shell can absorb light far below this gap.", "Coordinates of k are in the reciprocal axes of the conventional cell.", "The remaining notes are on the crystal's structure and ground state.", "r²SCAN+U+rVV10 can choose the wrong magnetic order, or give one to a crystal that really has none."], "caution": "The crystal's structure or ground state is in some doubt; see the notes after the results.", "values": {"band_gap_eV": 6.13, "gap_type": "direct", "valence_top_at": "zone-boundary point k = (0.5, 0, 0.5)", "conduction_bottom_at": "zone-boundary point k = (0.5, 0, 0.5)", "least_direct_gap_eV": 6.13, "sizes_of_the_largest_moments_within_atomic_spheres_μB": {"Cr": 2.57}}, "structure": {"cell": {"a": 7.237, "c": 27.103}, "sites": [["Cs", "3a", 0, 0, 0], ["Cr", "3b", 0, 0, 0.5], ["O", "6c", 0, 0, 0.3648], ["O", "18f", 0.0693, 0.2134, 0.7067], ["N", "18f", 0.0661, 0.5765, 0.1227], ["H", "18f", 0.0369, 0.3257, 0.551], ["H", "18f", 0.0707, 0.5325, 0.8597], ["H", "18f", 0.0687, 0.5134, 0.0893], ["Cl", "6c", 0, 0, 0.1297], ["Cl", "6c", 0, 0, 0.3112]], "relaxed_in": "r²SCAN+U+rVV10 (U = 1 eV on Cr)", "starting_structure": "a measured one from the Crystallography Open Database"}, "ground_state": {"method": "r²SCAN+U+rVV10", "program": "dft", "energy_above_hull_meV_per_atom": 406, "band_gap_eV": 4.84, "magnetic_order": "ferromagnetic", "kind_of_order_is_decided_in_this_method": false}, "notes_on_the_results": {"notes": ["Both edges belong to the majority spin.", "The remaining notes are on the crystal's structure and ground state.", "The magnetic order is undecided, since the lowest states are too close to rank with confidence. The spins lie 7.2 Å or more apart and hardly couple, so they would be paramagnetic at all but the lowest temperatures."]}, "run_times": {"this_property": ["HSE06 single point with band energies (38 atoms, 16 k-points, bands at 3 k-points, spin-polarised): 45 s on 16 vCPUs (AMD EPYC)."]}}